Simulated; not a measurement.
{"formula": "Ca2IrO4", "space_group": "Pbca", "property": "relaxed structure and formation energy", "method": {"name": "r²SCAN", "program": "Our DFT code, and our DFT code for spin–orbit coupling, in r²SCAN's locally collinear form", "known_error": "On oxides and halides in our tests, it missed measured formation enthalpies by 0.07 eV per atom and volumes by 1% on average. Its competing phases and elements may have used one too. Put on one zero, their energies agreed within 0.13 meV per atom in nine of ten, but about one magnetic run in fifty ended in another state."}, "notes": ["A learned potential took the relaxation's first steps, and DFT finished it. No distortion of lower symmetry was looked for, except any that an order of spins or orbitals brings, so the crystal may be unstable against one.", "The values with spin–orbit coupling rest on a further run, with no atom moved and the spins started along c. All the others leave it out. In our tests on six compounds, our DFT code and VASP differed by 0.01 eV per atom on average in the coupling's effect on the formation energy.", "The hull is built from a list of measured and predicted phases of these elements, in the same method. Most of those were relaxed by a learned potential and then loosely by DFT, which in a few left the potential's cell as it was.", "In our tests the cohesive energies of 22 transition metals missed by 0.4 eV per atom on average, and a compound carries its elements' errors in proportion.", "A label such as O1 counts that element's sites, in the structure's order.", "The formation energy is relative to fcc Ca, fcc Ir and O₂ molecules.", "Its gap is called direct or indirect in the zone of the magnetic cell, which is twice as large as the crystal's primitive cell and folds its bands.", "With spin–orbit coupling a gap in r²SCAN is usually too narrow, so it needn't be nearer the real one than the gap without.", "The magnetic orders were compared without spin–orbit coupling, which is strong on Ir, and can change which is lowest.", "r²SCAN can choose the wrong magnetic order, or give one to a crystal that really has none."], "caution": "Some of these results are doubtful; see the notes after them.", "values": {"formation_energy_eV_per_atom": -2.237, "energy_above_hull_meV_per_atom": 51, "cohesive_energy_eV_per_atom": 5.47, "band_gap_eV": 0.28, "gap_is_direct": false, "least_direct_gap_eV": 0.31, "density_g_per_cm3": 6.33, "volume_Å3_per_atom": 12.6, "magnetic_order": "antiferromagnetic", "kind_of_order_is_decided_in_this_method": true, "net_moment_μB_per_formula_unit": 0.0, "formation_energy_with_spin_orbit_eV_per_atom": -2.259, "band_gap_with_spin_orbit_eV": 0.0, "dimensions_of_bonding": 3, "is_polar": false, "nearest_neighbours_Å": {"Ir–O": 1.98, "Ca–O": 2.27}, "neighbours": {"Ca": "7 O at 2.27 to 2.96 Å [1 more O at 3.26 Å]", "Ir": "6 O (2 at 1.98, 2 at 2.01 and 2 at 2.04 Å) [IrO₆ octahedron, angles 86 to 94°]", "O1": "1 Ir at 2.04 Å and 4 Ca (3 at 2.27 to 2.35 and 1 at 2.96 Å)", "O2": "2 Ir at 1.98 and 2.01 Å (146° apart) and 3 Ca (1 at 2.29, 1 at 2.48 and 1 at 2.66 Å)"}, "shortest_distances_of_other_pairs_Å": {"Ca–Ir": 3.07, "Ca–Ca": 3.52, "Ir–Ir": 3.81}, "lowest_mixture_of_other_formulas": [{"formula": "Ca5Ir3O12", "space_group": "P-62m", "share_of_atoms": 0.816, "formation_energy_eV_per_atom": -2.159, "structure_is_from": "OQMD"}, {"formula": "CaO", "space_group": "Fm-3m", "share_of_atoms": 0.163, "formation_energy_eV_per_atom": -3.219, "structure_is_from": "the Materials Project"}, {"formula": "Ir", "share_of_atoms": 0.02}], "energy_above_that_mixture_meV_per_atom": 51}, "measured": ["Measured on Ca2IrO4 (P-62m): volume 11.70 Å³/atom (diffraction)."], "structure": {"cell": {"a": 5.211, "b": 5.573, "c": 12.148}, "sites": [["Ca", "8c", 0.0046, 0.0602, 0.3475], ["Ir", "4a", 0, 0, 0], ["O", "8c", 0.0561, 0.0211, 0.8338], ["O", "8c", 0.1811, 0.1923, 0.5272]], "relaxed_in": "r²SCAN", "before_relaxation": {"source": "a calculated one from the Alexandria database", "space_group": "Pbca", "cell": {"a": 5.31, "b": 5.631, "c": 12.184}, "sites": [["Ca", "8c", 0.0074, 0.0637, 0.3475], ["Ir", "4a", 0, 0, 0], ["O", "8c", 0.0642, 0.0218, 0.8332], ["O", "8c", 0.184, 0.1916, 0.5297]]}}, "notes_on_the_results": {"notes": ["Through its 7 O, Ca shares faces with 2 Ir, edges with 5 Ca and 1 Ir, and corners with 8 Ca and 2 Ir. Through its 6 O, Ir shares faces with 4 Ca, edges with 2 Ca, and corners with 4 Ca and 4 Ir (Ir–O–Ir 146°).", "Another structure of this formula, one from OQMD in space group Cmmm, lies 14 meV per atom below the crystal. That structure has a formation energy of −2.252 eV per atom and 14.3 Å³ per atom, and is listed with 7 atoms in its primitive cell. On its own mesh of k-points, that structure's gap is zero in r²SCAN (a full calculation may find another magnetic order, and a gap that differs by about 1 eV).", "Another structure of this formula, one from the Materials Project in space group P-62m, lies 7 meV per atom below the crystal.", "With spin–orbit coupling it has no gap, as the valence and conduction bands overlap by at least 0.11 eV.", "Without a U, the gap in r²SCAN of a compound with moments on an open d shell can be several times too narrow.", "Spin–orbit coupling takes its largest spin moment from 0.37 to 0.14 μB.", "The two runs' gaps are none with the coupling and 0.30 eV without it, where one under 0.05 eV counts as none. The run with the coupling was started afresh, and also from larger moments. They ended up to 0.1 meV per atom apart, and the lowest is given, though there may be lower states. With the coupling, single spins ended up to 58° from their starting order and axis, so its changes include that.", "With spin–orbit coupling, Ir's spin density can point many ways within each atom, and r²SCAN has no unique form for that. The run with it takes the locally collinear form, which follows the spin's direction at each point. The gap and Ir's spin can depend strongly on that choice, and on the code. The projected form, which is our DFT code's default and takes only the spin along one axis, tends to give narrower gaps, and the multicollinear form wider ones. None is known to be the most accurate. We haven't tested this form's energies or densities of states against another code."]}, "run_times": {"relaxation_and_ground_state": ["The learned potential PET-MAD, first guess at the structure, which DFT may not use (28 atoms): 15 s on 4 vCPUs (Intel Xeon).", "Our DFT code, r²SCAN single point, 2 runs (28 atoms): 17 s (80 k-points, light settings) and 25 s (24 k-points, spin-polarised) on 4 vCPUs (AMD EPYC).", "Our DFT code, r²SCAN single point, 21 runs (spin-polarised): from 15 s (28 atoms, 96 k-points, light settings) to 2.4 min (56 atoms, 54 k-points, light settings) on 16 vCPUs, summing to 20 min.", "Our DFT code, r²SCAN relaxation, 2 runs (spin-polarised): 53 s (28 atoms, 147 k-points, 7 steps) and 83 s (56 atoms, 36 k-points, 6 steps) on 16 vCPUs (AMD EPYC).", "Our DFT code, r²SCAN single point, 3 runs (28 atoms, 80 k-points, spin-polarised, light settings): 46 s to 5.0 min each on 16 vCPUs (AMD EPYC), summing to 7.3 min.", "Our DFT code, r²SCAN single point with band energies, 3 runs (56 atoms, 120 k-points, spin-polarised): from 2.3 min (bands at 7 k-points) to 4.1 min (bands at 69 k-points) on 16 vCPUs (AMD EPYC), summing to 9.0 min.", "Our DFT code, r²SCAN single point with band energies (56 atoms, 16 k-points, bands at 13 k-points, spin-polarised): 25 s on 16 vCPUs (Intel Xeon).", "Our DFT code, r²SCAN+SOC single point with band energies, 2 runs (56 atoms, 16 k-points, bands at 13 k-points, with a search for the band edges over many further k-points): 9.4 to 16 min each on 16 vCPUs (Intel Xeon).", "Together these used 17 vCPU-hours."]}}